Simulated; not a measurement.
{"conductor": "W (bcc)", "boundary": "Σ13 (510)[001] symmetric tilt boundary", "disorientation_deg": 22.6, "guest": "Si", "series": ["The resistance that guests add to the Σ13 (510)[001] symmetric tilt boundary of W (bcc)", "The resistance that Si adds to conductors' grain boundaries"], "method": "Landauer transmission at zero bias between two semi-infinite perfect crystals, from plane-wave PAW DFT in our DFT code, in r²SCAN, PBEsol, LAK (the meta-GGA of Lebeda, Aschebrock and Kümmel) and PBEsol+SOC (with spin–orbit coupling), all on one structure. The junction's potential comes from a slab of 81 atoms, with about 15 Å or more of each crystal, k-points that span 38 Å or more, a Gaussian smearing of 0.1 eV and no search for lower electronic states. Each crystal's potential comes from a bulk run of its own. The plane waves fade out smoothly around 330 eV in r²SCAN, 330 eV in PBEsol, 570 eV in LAK and 330 eV in PBEsol+SOC. The conductance per area, G, is averaged over the electrons' energies at 300 K, with the atoms at rest, and is summed over 1,251 inequivalent k-points in r²SCAN, which the program refined. With G₁ and G₂ the perfect crystals' ballistic conductances, the specific resistance is 1/G − (1/G₁ + 1/G₂)/2, a formula that takes the arriving electrons' directions to be randomised. 1 fΩ m² is 10⁻¹⁵ Ω m². Those sizes and methods are of the cell with 3.91 guests per nm². The clean boundary has the same cutoffs, in its own repeat.", "structure_found_by": "The clean boundary is flat, ordered and at 0 K. 2,259 trials on interatomic potentials, ranked by the learned potential PET-MAD, proposed its forms. r²SCAN relaxed the best in a periodic bicrystal, whose boundaries are about 13 Å apart, and this is the lowest that ended soundly, or the simplest that ties with it. It was then set between two perfect crystals at r²SCAN's lattice, which were held at the offset of that bicrystal's grains, and r²SCAN relaxed the 20 Å between them again, in a slab with about 7 Å or more of each. At 1.3 guests per nm², a learned potential proposed the guest's sites, r²SCAN relaxed 4 of them, and the lowest sound one was taken. Each denser cell starts from that site in a smaller repeat, with no new search, so it needn't be the lowest form at its coverage, and whether it would form wasn't calculated. Every cell was relaxed as a bicrystal with guests at one of its two boundaries, whose grains could part and slide, and then between perfect crystals as the clean one was. The guests are an ordered array, and not a random one. The dilute guest had no moment over 0.1 μB, so no cell has spin.", "tests": "On 15 ordered grain boundaries in 11 conductors, 25 Å of each crystal in the slab changed the resistance by at most 0.5%. Relaxing a region about 10 Å thicker around each of those boundaries changed its resistance by at most 2%. As a second code, SIESTA with TBtrans repeated 200 of our smaller ordered boundaries in PBEsol, on the same structures and by the same formula. Of those, 95 had a guest, and 183 were drawn at random. It gave no result on 2 more. Our DFT code's whole resistance differed from SIESTA's by a median 1.3%, and by at most 20%. In seven null tests, in which the guest was the host's own atom in a shaken supercell, the resistance came within 1.5% of the clean boundary's, and our margin for a real change is twice that. Without the refined run, what the guests add in the main method moved by a median 0.2% of the clean boundary's resistance, and by at most 3%, in 51 cells of 19 cases. A null test at copper's coherent twin was then 3.6% off, so without that run the margin is 7% at a boundary that reflects under a tenth.", "lab_check": "We found no usable measurement of what a known amount of an impurity adds to a boundary's resistance. On elemental metals' clean boundaries this method missed its lab check, as in earlier studies, since real polycrystals resisted up to several times as much.", "the_dilute_site": {"about": "In r²SCAN, PBEsol and RPBE, on r²SCAN's structures, scaled to each method's lattice, at a fixed length and at 0 K. A negative energy favours the boundary over the guest's lowest site in the bulk. In 20 tests, twice the area moved such an energy by about 0.04 eV on average (3 to 6% of the mean size), and by 0.2 eV at most. The lab check above isn't of these energies.", "sort": "an added atom", "distance_from_the_boundary's_plane_A": 0.0, "segregation_energy_eV": {"r²SCAN": -2.09, "PBEsol": -1.79, "RPBE": -1.89}}, "by_coverage": [{"guests_per_nm2": 1.3, "guests'_spacing_along_their_rows_and_between_those_A": [9.4, 8.2], "doubts": ["Some of these results are doubtful; see the notes after them."], "results": {"r²SCAN": {"specific_resistance_fOhm_m2": 0.789, "conductance_per_fOhm_m2": 0.5189, "perfect_crystal's_ballistic_conductance_per_fOhm_m2": 0.879, "percent_of_channels_reflected": 41.0, "program's_estimate_of_the_k_sum's_error_in_the_conductance_percent": 0.8}, "PBEsol": {"specific_resistance_fOhm_m2": 0.764, "conductance_per_fOhm_m2": 0.5545, "perfect_crystal's_ballistic_conductance_per_fOhm_m2": 0.962, "percent_of_channels_reflected": 42.4, "program's_estimate_of_the_k_sum's_error_in_the_conductance_percent": 0.9}, "LAK": {"specific_resistance_fOhm_m2": 0.87, "conductance_per_fOhm_m2": 0.4634, "perfect_crystal's_ballistic_conductance_per_fOhm_m2": 0.776, "percent_of_channels_reflected": 40.3, "program's_estimate_of_the_k_sum's_error_in_the_conductance_percent": 0.7}, "PBEsol+SOC": {"specific_resistance_fOhm_m2": 0.952, "conductance_per_fOhm_m2": 0.4583, "perfect_crystal's_ballistic_conductance_per_fOhm_m2": 0.813, "percent_of_channels_reflected": 43.6, "program's_estimate_of_the_k_sum's_error_in_the_conductance_percent": 0.6}}, "clean_boundary's_specific_resistance_fOhm_m2": {"r²SCAN": 0.788, "PBEsol": 0.755, "LAK": 0.857, "PBEsol+SOC": 0.942}, "added_resistance_fOhm_m2": {"r²SCAN": 0.001, "PBEsol": 0.01, "LAK": 0.013, "PBEsol+SOC": 0.01}, "added_as_percent_of_the_clean": {"r²SCAN": 0, "PBEsol": 1, "LAK": 2, "PBEsol+SOC": 1}, "agreement": "The change is within our margin of 3% in every method.", "in_r²SCAN": {"guest's_neighbours_within_1.25_times_its_shortest_bonds_A": {"W": [2.47, 2.47, 2.47, 2.48, 2.5, 2.5, 2.5, 2.5, 3.03]}, "widening_over_the_clean_boundary_A": 0.12, "grains'_slide_from_the_start_A": 0.0, "largest_change_in_a_distance_under_3.5_A_from_the_start_A": 0.02, "guest's_Bader_charge_e": -0.75}, "notes_on_the_results": {"doubts": ["In r²SCAN and PBEsol and LAK and PBEsol+SOC this cell or the clean one lacks the second, refined self-consistent run, so their difference is less sure."]}}, {"guests_per_nm2": 3.91, "guests'_spacing_along_their_rows_and_between_those_A": [3.2, 8.1], "doubts": ["Some of these results are doubtful; see the notes after them."], "results": {"r²SCAN": {"specific_resistance_fOhm_m2": 1.33, "conductance_per_fOhm_m2": 0.4048, "perfect_crystal's_ballistic_conductance_per_fOhm_m2": 0.878, "percent_of_channels_reflected": 53.9, "program's_estimate_of_the_k_sum's_error_in_the_conductance_percent": 0.9}, "PBEsol": {"specific_resistance_fOhm_m2": 1.23, "conductance_per_fOhm_m2": 0.4396, "perfect_crystal's_ballistic_conductance_per_fOhm_m2": 0.959, "percent_of_channels_reflected": 54.1, "program's_estimate_of_the_k_sum's_error_in_the_conductance_percent": 0.8}, "LAK": {"specific_resistance_fOhm_m2": 1.46, "conductance_per_fOhm_m2": 0.3638, "perfect_crystal's_ballistic_conductance_per_fOhm_m2": 0.778, "percent_of_channels_reflected": 53.2, "program's_estimate_of_the_k_sum's_error_in_the_conductance_percent": 0.9}, "PBEsol+SOC": {"specific_resistance_fOhm_m2": 1.53, "conductance_per_fOhm_m2": 0.363, "perfect_crystal's_ballistic_conductance_per_fOhm_m2": 0.813, "percent_of_channels_reflected": 55.4, "program's_estimate_of_the_k_sum's_error_in_the_conductance_percent": 0.8}}, "clean_boundary's_specific_resistance_fOhm_m2": {"r²SCAN": 0.788, "PBEsol": 0.755, "LAK": 0.857, "PBEsol+SOC": 0.942}, "added_resistance_fOhm_m2": {"r²SCAN": 0.544, "PBEsol": 0.477, "LAK": 0.606, "PBEsol+SOC": 0.584}, "added_as_percent_of_the_clean": {"r²SCAN": 69, "PBEsol": 63, "LAK": 71, "PBEsol+SOC": 62}, "agreement": "All 4 methods with a value have it raise the resistance, by 62% to 71%.", "in_r²SCAN": {"guest's_neighbours_within_1.25_times_its_shortest_bonds_A": {"W": [2.5, 2.5, 2.51, 2.51, 2.55, 2.56, 2.56, 2.62, 3.0]}, "widening_over_the_clean_boundary_A": 0.33, "grains'_slide_from_the_start_A": 0.1, "largest_change_in_a_distance_under_3.5_A_from_the_start_A": 0.38, "guest's_Bader_charge_e": -0.57}, "notes_on_the_results": {"doubts": ["In r²SCAN and PBEsol and LAK and PBEsol+SOC this cell or the clean one lacks the second, refined self-consistent run, so their difference is less sure."]}}], "the_boundary": {"about": "In r²SCAN, for the clean boundary in the periodic bicrystal. A bond joins atoms within 3.83 Å. An atom is disturbed if its neighbours lie, as a root mean square, over a tenth of the shortest bond from their places in either grain.", "lattice_constants_A": [3.169, 3.169, 3.169], "energy_J_m2": 2.472, "excess_volume_A3_per_A2": 0.27, "repeat's_area_A2": 25.6, "the_boundary's_plane_is": "a mirror", "disturbed_atoms_per_nm2": 23.4, "net_bonds_missing_per_nm2": 11.7, "shortest_distances_A": {"bicrystal": {"W–W": 2.57}, "bulk": {"W–W": 2.74}}}, "structure_at_3.91_guests_per_nm2": {"guest's_place_among_the_atoms_between_counted_from_0": 15, "repeat_in_the_plane_A": [[3.169, 0.0, 0.0], [-1.5845, 8.0794, 0.0]], "lower_crystal": {"fills_the_heights_below_A": 3.235, "vectors_A": [[3.169, 0.0, 0.0], [1.5845, 8.0794, 0.0], [0.0, -3.1074, 0.6215]], "atoms_A": [["W", -0.792, 4.04, 6.653]]}, "atoms_between_A": [["W", 2.377, 3.416, 3.548], ["W", 2.377, 0.31, 4.165], ["W", 0.792, 5.278, 4.783], ["W", 0.792, 2.174, 5.411], ["W", -0.792, 7.143, 6.028], ["W", -0.792, 4.038, 6.66], ["W", 2.377, 0.929, 7.271], ["W", 0.792, 5.888, 7.89], ["W", 0.792, 2.805, 8.516], ["W", -0.792, 7.749, 9.096], ["W", -0.792, 4.635, 9.815], ["W", 2.377, 1.618, 10.343], ["W", 0.792, 6.44, 10.954], ["W", 0.792, 3.476, 11.82], ["W", 0.792, 0.328, 12.018], ["Si", 0.792, 7.065, 13.431], ["W", 2.377, 1.98, 13.484], ["W", -0.792, 5.092, 13.819], ["W", 0.792, 0.23, 14.912], ["W", 0.792, 3.339, 15.239], ["W", 0.792, 6.362, 15.956], ["W", 2.377, 1.488, 16.631], ["W", -0.792, 4.541, 17.148], ["W", -0.792, 7.649, 17.852], ["W", 0.792, 2.707, 18.443], ["W", 0.792, 5.792, 19.051], ["W", 2.377, 0.826, 19.691], ["W", 2.377, 3.941, 20.298], ["W", -0.792, 7.043, 20.928], ["W", 0.792, 2.074, 21.55], ["W", 0.792, 5.179, 22.173], ["W", 2.377, 0.208, 22.795], ["W", 2.377, 3.316, 23.41]], "upper_crystal": {"fills_the_heights_above_A": 23.723, "vectors_A": [[-3.169, 0.0, 0.0], [-1.5845, -8.0794, 0.0], [0.0, 3.1074, 0.6215]], "atoms_A": [["W", -0.792, 3.94, 20.305]]}}, "run_times": ["r²SCAN relaxation between two leads, in our DFT code (54 atoms): 9 s on one H200.", "r²SCAN relaxation of a bicrystal and its third vector, in our DFT code (127 atoms): 15 s on one H100.", "r²SCAN relaxation of a bicrystal and its third vector, in our DFT code (126 atoms): 77 s on 32 vCPUs (AMD EPYC 9755).", "r²SCAN relaxation between two leads, in our DFT code, 2 runs (55 to 157 atoms): 11 to 24 s each on one H100.", "r²SCAN transmission in our DFT code, 2 runs (80 to 235 atoms): 67 to 337 s each on one H100.", "PBEsol transmission in our DFT code, 2 runs (80 to 235 atoms): 66 to 297 s each on one H100.", "LAK transmission in our DFT code, 2 runs (80 to 235 atoms): 126 to 625 s each on one H100.", "PBEsol+SOC transmission in our DFT code, 3 runs (80 to 235 atoms): 241 to 1,952 s each on one H100.", "r²SCAN relaxation of a bicrystal and its third vector, in our DFT code, 2 runs (42 to 43 atoms): 41 to 165 s each on 16 vCPUs (AMD EPYC, Intel Xeon).", "r²SCAN transmission in our DFT code (81 atoms): 818 s on 32 vCPUs (AMD EPYC).", "PBEsol transmission in our DFT code (81 atoms): 1,115 s on 32 vCPUs (AMD EPYC).", "LAK transmission in our DFT code (81 atoms): 1,405 s on 32 vCPUs (AMD EPYC)."]}